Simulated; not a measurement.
{"formula": "SrTcMnP2", "space_group": "I-4m2", "property": "optical response and colour of a metal", "method": {"name": "r²SCAN", "program": "dft", "known_error": "In our tests on 21 metals, its reflectance near 633 nm missed the measured one by 4 percentage points in the median, but by 19 to 28 in copper, TiN and AuAl₂, and in an earlier test by 38 in VN."}, "notes": ["The spectrum is that of independent particles, without local fields or spin–orbit coupling. The free electrons' damping isn't calculated, but taken as 0.1 eV. The transitions between bands are smeared by 0.1 eV, and their lifetimes, which would smooth peaks and dips, are left out.", "A reflectance is a flat surface's at normal incidence, and the colour is that of its mirror reflection in daylight. They and ε are means over polarisations. The film is free-standing and has that mean ε, and the sunlight is AM1.5G. The sphere is far smaller than the wavelength, and a value for a range is a mean over photon energy. The dip is the lowest clear local minimum from 390 to 750 nm, and its place is only rough.", "These are the figures of the magnetic order that is given, and can change much with that order. The plasma energy and colour can be far off if the moments are false.", "The lowest plasmon is taken as the first energy at which ε₁ rises through zero with an ε₂ under 2, or under 5 if that zero is sharp. The strongest peak of energy loss can lie far higher. Over 8 eV ε₁ often grazes zero, so the plasmon can be many eV wide, and another zero could have counted. Its energy hasn't been tested against measurement.", "The remaining notes are on the crystal's structure and ground state.", "r²SCAN can give a metal moments that are too large, or that the real one lacks, and can choose the wrong order."], "values": {"unscreened_plasma_energy_of_free_electrons_eV": 3.35, "least_unscreened_plasma_energy_over_polarisations_eV": 1.94, "polarisation_of_plasmon_and_onset": "across c", "lowest_plasmon_eV": 17.16, "interband_onset_eV": null, "reflectance_percent": {"450 nm": 42, "550 nm": 47, "633 nm": 45, "650 nm": 45}, "permittivity_at_633_nm": {"ε1": 3.9, "ε2": 15}, "dip_in_reflectance": {"wavelength_nm": 400, "reflectance_percent": 34}, "interband_ε2": {"0.5 eV": 19, "0.75 eV": 18, "1 eV": 19, "1.25 eV": 17, "1.5 eV": 18, "2 eV": 15, "3 eV": 8.2, "5 eV": 7.6}, "colour_CIELAB": {"L*": 73, "a*": -2, "b*": 5, "C*": 6}, "sunlight_absorbed_by_an_opaque_piece_percent": 53, "daylight_through_a_10_nm_film_percent": 31, "width_of_hyperbolic_range_eV": 0.0, "absorption_of_a_small_sphere_in_water_um2_per_um3": {"400 to 700 nm": 19, "700 to 1350 nm": 6.6}, "mean_interband_ε2_from_800_to_2500_nm": 18}, "structure": {"cell": {"a": 3.909, "c": 12.167}, "sites": [["Sr", "2a", 0, 0, 0], ["Tc", "2c", 0, 0.5, 0.25], ["Mn", "2d", 0, 0.5, 0.75], ["P", "4e", 0, 0, 0.3582]], "relaxed_in": "r²SCAN", "starting_structure": "a calculated one from the Alexandria database"}, "ground_state": {"method": "r²SCAN", "program": "dft", "energy_above_hull_meV_per_atom": 12, "magnetic_order": "ferromagnetic"}, "notes_on_the_results": {"notes": ["The free electrons' plasma energy is 3.35 eV (3.9 across c and 1.9 along c). The plasmon is given for light polarised across c, where the crystal conducts best. That polarisation's ε₁ first rises through zero at 0.78 eV, but with an ε₂ of 21 that is too damped to count as a plasmon. The lowest zero that is sharp, or has little loss, is the plasmon at 17.16 eV.", "Up to 8 eV, the mean ε₂ of the transitions between bands has local peaks of 19 at 0.9 eV and 8.4 at 5.8 eV. For light polarised across c, the ε₂ of the transitions between bands is already over 1 at 0.3 eV, the lowest energy that is looked at, so no onset is given. A clear window, in which it stays under 1 just above the plasmon, is looked for only where the plasmon lies under 5 eV.", "At 633 nm, depending on the polarisation, it reflects 47% across c and 41% along c, a contrast of 7 points by the unrounded values.", "Between 0.5 and 5 eV, a small sphere of it in water absorbs with its most prominent peak at 3.64 eV, where its cross-section for each volume is 41 μm² per μm³ and ε is −0.87 + 7.0i for the polarisation that absorbs most. The sphere's plasmon needs ε₁ near −3.5 and a small ε₂.", "From 6.72 eV to 8 eV, the highest that is looked at, ε₁ is negative for one polarisation and positive for another, and that is the widest of several such stretches. But to count as hyperbolic it has to be larger in size than ε₂ in both, and no such range is 0.05 eV wide. Within that stretch it comes nearest at 7.80 eV, where ε is 0.93 + 3.9i across c and −1.0 + 5.1i along c."]}, "run_times": {"this_property": ["r²SCAN single point with independent-particle optics (5 atoms, 1,024 k-points, 512-point k-mesh for the optics, 71 bands, k·p interpolation between the k-points, spin-polarised): 2.4 min on 4 vCPUs (Intel Xeon)."]}}